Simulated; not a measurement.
{"formula": "GdSeS", "space_group": "P2_1/c", "property": "band gap", "method": {"name": "HSE06, without phonons or spin–orbit coupling", "program": "dft", "known_error": "In our tests HSE06 left no gap in two magnets that are measured to have one of about 1 eV or more."}, "notes": ["The calculation keeps the crystal's symmetry, so it could miss a gap that needs orbitals or charges to order, or atoms to pair.", "The remaining notes are on the crystal's structure and ground state.", "r²SCAN can choose the wrong magnetic order in a metal."], "caution": "The crystal's structure or ground state is in some doubt; see the notes after the results.", "structure": {"cell": {"a": 8.098, "b": 4.026, "c": 8.146, "beta": 90.15}, "sites": [["Gd", "4e", 0.2144, 0.2182, 0.3728], ["Se", "4e", 0.4977, 0.6901, 0.3801], ["S", "4e", 0.1315, 0.7401, 0.1258]], "relaxed_in": "r²SCAN", "starting_structure": "a calculated one from the Open Quantum Materials Database"}, "values": {"band_gap_eV": 0.0}, "ground_state": {"method": "r²SCAN", "program": "dft", "energy_above_hull_meV_per_atom": 20, "band_gap_eV": 0.0, "magnetic_order": "antiferromagnetic", "kind_of_order_is_decided_in_this_method": false}, "notes_on_the_results": {"notes": ["The bands touch, cross or nearly do, so any gap is under 0.05 eV.", "The band edges aren't followed once the gap has closed, so how far the bands overlap or have crossed is unknown.", "The remaining notes are on the crystal's structure and ground state.", "The magnetic order is undecided, since the lowest states are too close to rank with confidence.", "The ground state's bands, in r²SCAN, touch or overlap only slightly, and that functional can close a real gap."]}, "run_times": {"this_property": ["HSE06 single point with band energies (12 atoms, 72 k-points, bands at 4 k-points, spin-polarised): 2.6 min on 16 vCPUs (Intel Xeon).", "HSE06 single point with band energies (12 atoms, 72 k-points, bands at 4 k-points, spin-polarised): 91 s on 32 vCPUs (Intel Xeon).", "PBEsol+U single point, 2 runs (12 atoms, 8 k-points, spin-polarised): 4 to 5 s each on 4 vCPUs (AMD EPYC).", "PBEsol+U search for the lowest filling of the orbitals (12 atoms, 8 k-points, spin-polarised, light settings): 17 s on 4 vCPUs (AMD EPYC).", "Together these used 92 vCPU-minutes."]}}